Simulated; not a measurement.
{"series": "added Cl, on Ge(111), with one Cl on each top Ge atom", "what_changes": "the coverage", "about": "These values are gathered from the members' own records, and the series may have further members that aren't given here. A pair of members is compared in the methods that have both. The methods disagree on it if two put it in opposite orders, each by more than any stated margin, and it's otherwise too close to tell if one is within that margin. Signs are counted likewise. A percentage is null where the mean size is within the margin. Agreement between methods doesn't show that they're right.", "quantities": [{"quantity": "the mean energy of 1/2 Cl₂(g) → Cl(surface), in eV", "methods_and_checks": ["r²SCAN+rVV10, on the lowest structures that a search on learned potentials and DFT's relaxations found. A mean or a change counts from the starting surface. RPBE, rev-vdW-DF2 and HSE06 are single points on the r²SCAN+rVV10 structures and lattice, and of those only rev-vdW-DF2 has dispersion. The cell keeps the untreated lattice, so a modified layer can be strained. Energies have no zero-point, thermal or spin–orbit terms, and none is a barrier. Against measurements, r²SCAN+rVV10 overbound atoms on metals by a mean 12% of their bonds (28% for halogens), where RPBE erred by 5%, and its shifts of levels were off by 38%. Both missed our marks. No binding energy was checked on a semiconductor."], "members": [{"member": "1.6 per nm², or 2/9 for each (1×1) cell of the unreconstructed face", "note": "Back bonds broken in the cell: 1. Added atoms that lie beneath a neighbour: 0. Atoms other than H, N, O, S and halogens that lie over 1.2 Å from the starting places that they best match: 1 Ge (up to 2.0 Å; 1 lifted by over 1.5 Å, and at most 2.0).", "r²SCAN+rVV10": -0.58, "RPBE": -0.16, "rev-vdW-DF2": -0.63, "HSE06": -0.3}, {"member": "3.2 per nm², or 4/9 for each (1×1) cell of the unreconstructed face", "note": "Back bonds broken in the cell: 3. Added atoms that lie beneath a neighbour: 0. Atoms other than H, N, O, S and halogens that lie over 1.2 Å from the starting places that they best match: 2 Ge (up to 5.1 Å; 2 lifted by over 1.5 Å, and at most 4.1). Its own record lists a doubt.", "r²SCAN+rVV10": -0.78, "RPBE": -0.57, "rev-vdW-DF2": -0.84, "HSE06": -0.54}, {"member": "4.8 per nm², or 2/3 for each (1×1) cell of the unreconstructed face", "note": "Back bonds broken in the cell: 18. Added atoms that lie beneath a neighbour: 0. Atoms other than H, N, O, S and halogens that lie over 1.2 Å from the starting places that they best match: 9 Ge (up to 4.8 Å; 6 lifted by over 1.5 Å, and at most 3.6). With so many moved, another matching of the atoms could give far fewer broken and new bonds. New bonds among the surface's own atoms: 15 Ge–Ge.", "r²SCAN+rVV10": -1.02, "RPBE": -0.85, "rev-vdW-DF2": -0.97, "HSE06": -0.88}, {"member": "6.4 per nm², or 8/9 for each (1×1) cell of the unreconstructed face", "note": "Back bonds broken in the cell: 18. Added atoms that lie beneath a neighbour: 0. Atoms other than H, N, O, S and halogens that lie over 1.2 Å from the starting places that they best match: 9 Ge (up to 5.3 Å; 6 lifted by over 1.5 Å, and at most 5.2). With so many moved, another matching of the atoms could give far fewer broken and new bonds. New bonds among the surface's own atoms: 14 Ge–Ge.", "r²SCAN+rVV10": -1.09, "RPBE": -0.92, "rev-vdW-DF2": -1.04, "HSE06": -0.95}, {"member": "9.6 per nm², or 4/3 for each (1×1) cell of the unreconstructed face", "note": "Back bonds broken in the cell: 24. Added atoms that lie beneath a neighbour: 0. Atoms other than H, N, O, S and halogens that lie over 1.2 Å from the starting places that they best match: 12 Ge (up to 5.6 Å; 9 lifted by over 1.5 Å, and at most 4.9). With so many moved, another matching of the atoms could give far fewer broken and new bonds. New bonds among the surface's own atoms: 18 Ge–Ge.", "r²SCAN+rVV10": -1.19, "RPBE": -0.94, "rev-vdW-DF2": -1.11, "HSE06": -1.03}], "agreement": {"margin": 0.03, "all methods": {"on_each_member's_sign": {"agree": 5, "disagree": 0}, "on_each_pair's_order": {"agree": 9, "disagree": 0, "too_close_to_tell": 1}}, "RPBE against r²SCAN+rVV10": {"on_each_member's_sign": {"agree": 5, "disagree": 0}, "on_each_pair's_order": {"agree": 9, "disagree": 0, "too_close_to_tell": 1}, "mean_difference": 0.244, "mean_absolute_difference_as_percent_of_the_mean_size": 26.2, "mean_absolute_difference_in_changes_between_members_as_percent_of_their_mean_size": 37.9}, "rev-vdW-DF2 against r²SCAN+rVV10": {"on_each_member's_sign": {"agree": 5, "disagree": 0}, "on_each_pair's_order": {"agree": 10, "disagree": 0}, "mean_difference": 0.014, "mean_absolute_difference_as_percent_of_the_mean_size": 6.2, "mean_absolute_difference_in_changes_between_members_as_percent_of_their_mean_size": 24.8}, "HSE06 against r²SCAN+rVV10": {"on_each_member's_sign": {"agree": 5, "disagree": 0}, "on_each_pair's_order": {"agree": 10, "disagree": 0}, "mean_difference": 0.192, "mean_absolute_difference_as_percent_of_the_mean_size": 20.6, "mean_absolute_difference_in_changes_between_members_as_percent_of_their_mean_size": 24.8}}}, {"quantity": "the rise of the vacuum level over the slab's inside, in eV", "methods_and_checks": ["r²SCAN+rVV10, on the lowest structures that a search on learned potentials and DFT's relaxations found. A mean or a change counts from the starting surface. RPBE, rev-vdW-DF2 and HSE06 are single points on the r²SCAN+rVV10 structures and lattice, and of those only rev-vdW-DF2 has dispersion. The cell keeps the untreated lattice, so a modified layer can be strained. Energies have no zero-point, thermal or spin–orbit terms, and none is a barrier. Against measurements, r²SCAN+rVV10 overbound atoms on metals by a mean 12% of their bonds (28% for halogens), where RPBE erred by 5%, and its shifts of levels were off by 38%. Both missed our marks. No binding energy was checked on a semiconductor. A rebuilt layer's shift of levels depends on the structure that its search ended in, which all the methods share. In 76 such layers a second search moved it by a mean 22% (0.24 eV) in r²SCAN+rVV10, and by up to 2 eV, with a change of sign. It moved 78 plain overlayers' shifts by a mean 4%, and seven of those by 0.05 to 0.5 eV."], "members": [{"member": "1.6 per nm², or 2/9 for each (1×1) cell of the unreconstructed face", "r²SCAN+rVV10": 0.16, "RPBE": 0.13, "rev-vdW-DF2": 0.13, "HSE06": 0.18}, {"member": "3.2 per nm², or 4/9 for each (1×1) cell of the unreconstructed face", "note": "Its own record lists a doubt.", "r²SCAN+rVV10": 0.27, "RPBE": 0.27, "rev-vdW-DF2": 0.27, "HSE06": 0.28}, {"member": "4.8 per nm², or 2/3 for each (1×1) cell of the unreconstructed face", "r²SCAN+rVV10": 0.0, "RPBE": 0.02, "rev-vdW-DF2": 0.02, "HSE06": 0.01}, {"member": "6.4 per nm², or 8/9 for each (1×1) cell of the unreconstructed face", "r²SCAN+rVV10": -0.05, "RPBE": -0.02, "rev-vdW-DF2": -0.02, "HSE06": -0.05}, {"member": "9.6 per nm², or 4/3 for each (1×1) cell of the unreconstructed face", "r²SCAN+rVV10": 0.49, "RPBE": 0.47, "rev-vdW-DF2": 0.45, "HSE06": 0.54}], "agreement": {"margin": 0.03, "all methods": {"on_each_member's_sign": {"agree": 3, "disagree": 0, "too_close_to_tell": 2}, "on_each_pair's_order": {"agree": 10, "disagree": 0}}, "RPBE against r²SCAN+rVV10": {"on_each_member's_sign": {"agree": 3, "disagree": 0, "too_close_to_tell": 2}, "on_each_pair's_order": {"agree": 10, "disagree": 0}, "mean_difference": 0.0, "mean_absolute_difference_as_percent_of_the_mean_size": 10.3, "mean_absolute_difference_in_changes_between_members_as_percent_of_their_mean_size": 11.9}, "rev-vdW-DF2 against r²SCAN+rVV10": {"on_each_member's_sign": {"agree": 3, "disagree": 0, "too_close_to_tell": 2}, "on_each_pair's_order": {"agree": 10, "disagree": 0}, "mean_difference": -0.004, "mean_absolute_difference_as_percent_of_the_mean_size": 12.4, "mean_absolute_difference_in_changes_between_members_as_percent_of_their_mean_size": 14.1}, "HSE06 against r²SCAN+rVV10": {"on_each_member's_sign": {"agree": 4, "disagree": 0, "too_close_to_tell": 1}, "on_each_pair's_order": {"agree": 10, "disagree": 0}, "mean_difference": 0.018, "mean_absolute_difference_as_percent_of_the_mean_size": 9.3, "mean_absolute_difference_in_changes_between_members_as_percent_of_their_mean_size": 8.1}}}, {"quantity": "the energy to take off GeCl₂(g), in eV", "methods_and_checks": ["r²SCAN+rVV10. Each value is one local removal from the lowest structure that a search found, with ligands from within 5 Å. What stays behind was only relaxed, so a value is an upper bound, and can jump by several eV between members with the atom that was within reach and how well its hole heals. All the methods share those structures, so their agreement doesn't make such a jump a trend in etching. None has been checked against a measurement. RPBE, rev-vdW-DF2 and HSE06 are single points on the r²SCAN+rVV10 structures and lattice, and of those only rev-vdW-DF2 has dispersion. The cell keeps the untreated lattice, so a modified layer can be strained. Energies have no zero-point, thermal or spin–orbit terms, and none is a barrier."], "members": [{"member": "1.6 per nm², or 2/9 for each (1×1) cell of the unreconstructed face", "note": "Bonds cut: 3 Ge–Ge and 1 Ge–Cl. It had 1 of its 2 ligands, and took 1 from other atoms. Its own record lists a doubt.", "r²SCAN+rVV10": 1.36, "RPBE": -0.31, "rev-vdW-DF2": 0.84, "HSE06": 0.82}, {"member": "3.2 per nm², or 4/9 for each (1×1) cell of the unreconstructed face", "note": "Bonds cut: 1 Ge–Ge and 1 Ge–Cl. It had 2 of its 2 ligands already. Its own record lists a doubt.", "r²SCAN+rVV10": 0.94, "RPBE": 0.12, "rev-vdW-DF2": 0.63, "HSE06": 0.55}, {"member": "4.8 per nm², or 2/3 for each (1×1) cell of the unreconstructed face", "note": "Bonds cut: 2 Ge–Ge. It had 2 of its 2 ligands already.", "r²SCAN+rVV10": 2.02, "RPBE": 0.32, "rev-vdW-DF2": 1.22, "HSE06": 1.56}, {"member": "6.4 per nm², or 8/9 for each (1×1) cell of the unreconstructed face", "note": "Bonds cut: 1 Ge–Ge and 1 Ge–Cl. It had 2 of its 2 ligands already.", "r²SCAN+rVV10": 0.88, "RPBE": 0.11, "rev-vdW-DF2": 0.62, "HSE06": 0.46}, {"member": "9.6 per nm², or 4/3 for each (1×1) cell of the unreconstructed face", "note": "Bonds cut: 2 Ge–Ge. It had 2 of its 2 ligands already.", "r²SCAN+rVV10": 2.01, "RPBE": 0.14, "rev-vdW-DF2": 1.21, "HSE06": 1.44}], "agreement": {"margin": 0.03, "all methods": {"on_each_member's_sign": {"agree": 4, "disagree": 1}, "on_each_pair's_order": {"agree": 4, "disagree": 2, "too_close_to_tell": 4}}, "RPBE against r²SCAN+rVV10": {"on_each_member's_sign": {"agree": 4, "disagree": 1}, "on_each_pair's_order": {"agree": 4, "disagree": 2, "too_close_to_tell": 4}, "mean_difference": -1.37, "mean_absolute_difference_as_percent_of_the_mean_size": 94.7, "mean_absolute_difference_in_changes_between_members_as_percent_of_their_mean_size": 91.9}, "rev-vdW-DF2 against r²SCAN+rVV10": {"on_each_member's_sign": {"agree": 5, "disagree": 0}, "on_each_pair's_order": {"agree": 8, "disagree": 0, "too_close_to_tell": 2}, "mean_difference": -0.538, "mean_absolute_difference_as_percent_of_the_mean_size": 37.3, "mean_absolute_difference_in_changes_between_members_as_percent_of_their_mean_size": 46.9}, "HSE06 against r²SCAN+rVV10": {"on_each_member's_sign": {"agree": 5, "disagree": 0}, "on_each_pair's_order": {"agree": 9, "disagree": 0, "too_close_to_tell": 1}, "mean_difference": -0.476, "mean_absolute_difference_as_percent_of_the_mean_size": 33.0, "mean_absolute_difference_in_changes_between_members_as_percent_of_their_mean_size": 14.3}}}, {"quantity": "the energy to take off GeCl₄(g), in eV", "methods_and_checks": ["r²SCAN+rVV10. Each value is one local removal from the lowest structure that a search found, with ligands from within 5 Å. What stays behind was only relaxed, so a value is an upper bound, and can jump by several eV between members with the atom that was within reach and how well its hole heals. All the methods share those structures, so their agreement doesn't make such a jump a trend in etching. None has been checked against a measurement. RPBE, rev-vdW-DF2 and HSE06 are single points on the r²SCAN+rVV10 structures and lattice, and of those only rev-vdW-DF2 has dispersion. The cell keeps the untreated lattice, so a modified layer can be strained. Energies have no zero-point, thermal or spin–orbit terms, and none is a barrier."], "members": [{"member": "1.6 per nm², or 2/9 for each (1×1) cell of the unreconstructed face", "note": "Bonds cut: 3 Ge–Ge and 3 Ge–Cl. It had 1 of its 4 ligands, and took 3 from other atoms. Its own record lists a doubt.", "r²SCAN+rVV10": 1.59, "RPBE": -0.66, "rev-vdW-DF2": 1.06, "HSE06": 0.8}, {"member": "3.2 per nm², or 4/9 for each (1×1) cell of the unreconstructed face", "note": "Bonds cut: 1 Ge–Ge and 1 Ge–Cl. It had 3 of its 4 ligands, and took 1 from other atoms. With the rest in its lowest known form it would be -0.10 eV in r²SCAN+rVV10, by a run with a doubt. Its own record lists a doubt.", "r²SCAN+rVV10": 1.2, "RPBE": -0.02, "rev-vdW-DF2": 1.01, "HSE06": 0.53}, {"member": "4.8 per nm², or 2/3 for each (1×1) cell of the unreconstructed face", "note": "Bonds cut: 2 Ge–Cl and 2 Ge–Ge. It had 2 of its 4 ligands, and took 2 from other atoms. With the rest in its lowest known form it would be 0.53 eV in r²SCAN+rVV10, by a run with a doubt.", "r²SCAN+rVV10": 2.67, "RPBE": 0.8, "rev-vdW-DF2": 1.96, "HSE06": 1.81}, {"member": "6.4 per nm², or 8/9 for each (1×1) cell of the unreconstructed face", "note": "Bonds cut: 1 Ge–Cl and 1 Ge–Ge. It had 3 of its 4 ligands, and took 1 from other atoms.", "r²SCAN+rVV10": 1.18, "RPBE": 0.02, "rev-vdW-DF2": 0.83, "HSE06": 0.56}, {"member": "9.6 per nm², or 4/3 for each (1×1) cell of the unreconstructed face", "note": "Bonds cut: 2 Ge–Ge and 2 Ge–Cl. It had 2 of its 4 ligands, and took 2 from other atoms.", "r²SCAN+rVV10": 2.23, "RPBE": 0.23, "rev-vdW-DF2": 1.51, "HSE06": 1.32}], "agreement": {"margin": 0.03, "all methods": {"on_each_member's_sign": {"agree": 2, "disagree": 1, "too_close_to_tell": 2}, "on_each_pair's_order": {"agree": 7, "disagree": 3}}, "RPBE against r²SCAN+rVV10": {"on_each_member's_sign": {"agree": 2, "disagree": 1, "too_close_to_tell": 2}, "on_each_pair's_order": {"agree": 7, "disagree": 2, "too_close_to_tell": 1}, "mean_difference": -1.7, "mean_absolute_difference_as_percent_of_the_mean_size": 95.8, "mean_absolute_difference_in_changes_between_members_as_percent_of_their_mean_size": 73.8}, "rev-vdW-DF2 against r²SCAN+rVV10": {"on_each_member's_sign": {"agree": 5, "disagree": 0}, "on_each_pair's_order": {"agree": 9, "disagree": 0, "too_close_to_tell": 1}, "mean_difference": -0.5, "mean_absolute_difference_as_percent_of_the_mean_size": 28.2, "mean_absolute_difference_in_changes_between_members_as_percent_of_their_mean_size": 35.4}, "HSE06 against r²SCAN+rVV10": {"on_each_member's_sign": {"agree": 5, "disagree": 0}, "on_each_pair's_order": {"agree": 9, "disagree": 0, "too_close_to_tell": 1}, "mean_difference": -0.77, "mean_absolute_difference_as_percent_of_the_mean_size": 43.4, "mean_absolute_difference_in_changes_between_members_as_percent_of_their_mean_size": 19.2}}}, {"quantity": "the energy to take off GeCl₃(g), in eV", "methods_and_checks": ["r²SCAN+rVV10. Each value is one local removal from the lowest structure that a search found, with ligands from within 5 Å. What stays behind was only relaxed, so a value is an upper bound, and can jump by several eV between members with the atom that was within reach and how well its hole heals. All the methods share those structures, so their agreement doesn't make such a jump a trend in etching. None has been checked against a measurement. RPBE, rev-vdW-DF2 and HSE06 are single points on the r²SCAN+rVV10 structures and lattice, and of those only rev-vdW-DF2 has dispersion. The cell keeps the untreated lattice, so a modified layer can be strained. Energies have no zero-point, thermal or spin–orbit terms, and none is a barrier."], "members": [{"member": "3.2 per nm², or 4/9 for each (1×1) cell of the unreconstructed face", "note": "Bonds cut: 1 Ge–Ge. It had 3 of its 3 ligands already. With the rest in its lowest known form it would be 1.93 eV in r²SCAN+rVV10, by a run with a doubt. Its own record lists a doubt.", "r²SCAN+rVV10": 2.42, "RPBE": 1.14, "rev-vdW-DF2": 1.85, "HSE06": 2.17}, {"member": "6.4 per nm², or 8/9 for each (1×1) cell of the unreconstructed face", "note": "Bonds cut: 1 Ge–Ge. It had 3 of its 3 ligands already.", "r²SCAN+rVV10": 2.27, "RPBE": 1.23, "rev-vdW-DF2": 2.02, "HSE06": 1.83}], "agreement": {"margin": 0.03, "all methods": {"on_each_member's_sign": {"agree": 2, "disagree": 0}, "on_each_pair's_order": {"agree": 0, "disagree": 1}}, "RPBE against r²SCAN+rVV10": {"on_each_member's_sign": {"agree": 2, "disagree": 0}, "on_each_pair's_order": {"agree": 0, "disagree": 1}, "mean_difference": -1.16, "mean_absolute_difference_as_percent_of_the_mean_size": 49.5, "mean_absolute_difference_in_changes_between_members_as_percent_of_their_mean_size": 160.0}, "rev-vdW-DF2 against r²SCAN+rVV10": {"on_each_member's_sign": {"agree": 2, "disagree": 0}, "on_each_pair's_order": {"agree": 0, "disagree": 1}, "mean_difference": -0.41, "mean_absolute_difference_as_percent_of_the_mean_size": 17.5, "mean_absolute_difference_in_changes_between_members_as_percent_of_their_mean_size": 213.3}, "HSE06 against r²SCAN+rVV10": {"on_each_member's_sign": {"agree": 2, "disagree": 0}, "on_each_pair's_order": {"agree": 1, "disagree": 0}, "mean_difference": -0.345, "mean_absolute_difference_as_percent_of_the_mean_size": 14.7, "mean_absolute_difference_in_changes_between_members_as_percent_of_their_mean_size": 126.7}}}]}